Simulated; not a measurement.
{"material": "amorphous SiO₂/largely crystalline HfO₂ with an oxide layer of Pa, at 3.6×10¹⁴ cations/cm²", "family": "thinner and thicker dipole layers between amorphous silica and largely crystalline hafnia", "design": {"dopant": "Pa", "codopant": null, "share": 50, "cations": 4}, "added_cations_1e14_per_cm2": {"Pa": 3.63}, "method": "Learned potentials made this structure. NEP89 quenched the two films, and PET-MAD relaxed them, and then, with every mass set to 25 u, melted the middle of the stack at 5000 K, held it at 3200 K for 4.5 ps, cooled it to 1400 K in 9 ps and then to 100 K, and relaxed it. r²SCAN at 500 eV (PAW, Γ point, dipole correction) then relaxed it for up to 12 steps, towards 0.12 eV/Å. Atoms tagged 0 stayed where the potentials put them, and those tagged 2 moved as one body. The undoped stacks' and crystalline oxides' values were calculated beforehand in the DFT code, with the same PAW files. A threshold shift is the vacuum step of a blank, which is the same stack with a layer of HfO₂, less this stack's. The blank's layer has as many cations as this one. What HSE06 adds to the blank is taken from a blank with eight. No cell was tested for whether bonds still join the silica to the hafnia.", "check_against_measurements": "At this dose the method failed its check. With La, Al and Y, mean shifts from the blank were 0.165 V off, where predicting no shift gives 0.166, though the three came out in the measured order. From the stack with no layer, which wasn't the check's zero, they were 0.05 V off. The measured values were interpolated or scaled from other doses, and the other elements and quantities are unchecked at this one. No measured shift was compared for Pa.", "limits": "There is no silicon channel, gate metal or fixed charge, and the layer was put at the interface by hand. The potentials have no explicit long-range electrostatics. PET-MAD's energies favour large dipoles more than r²SCAN's do, so it probably exaggerates differences between layers. The slab's free faces can set its gap. The melt's height is fixed by an assumed volume for each oxide, which the added thickness mostly repeats.", "note": "This is one small glass. Its step scatters from glass to glass by 0.6 to 1.2 V, depending on the layer, so only the mean of many is a prediction. A state's shares are as the DFT code divides it among the atoms, and another division would give other shares.", "zero_of_the_shifts": "The blank only adds HfO₂ to HfO₂, which should shift nothing, yet its vacuum step lies 0.21 ± 0.05 V from that of the stack with no layer, for an unknown cause. So the zero of these shifts is unsure by about that much, and those from the blank were mostly more negative than the measured ones.", "threshold_shift_of_all_cells_V": {"mean": -0.233, "standard_error": 0.067, "cells": 126, "mean_from_the_stack_with_no_layer": -0.027}, "r2SCAN": {"vacuum_step_hafnia_less_silica_eV": -0.424, "slab_gap_eV": 2.073, "highest_filled_state_shares": {"O": 0.7, "Si": 0.01, "Hf": 0.02, "Pa": 0.28}, "lowest_empty_state_shares": {"O": 0.1, "Si": 0.0, "Hf": 0.0, "Pa": 0.9}, "threshold_shift_V": -0.337, "largest_force_left_eV_per_angstrom": 0.072, "dopants": {"Pa": {"effective_coordination_number": 4.93, "oxygen_bond_angstrom": 2.128, "share_of_its_oxygens_on_Si": 0.32, "share_of_its_oxygens_on_Hf": 0.68}}, "Si_O_Si_bridges": 41, "oxygens_on_one_Si": 14, "O_O_bonds": 0}, "structure_from_the_learned_potentials": {"cell_angstrom": [10.5, 10.5, 28.0], "elements": "O Si O O O Si Si Si Si O O Si O O Si O O Si O O O Si O O O O O Si Si Si O O O O O Si O Si O Si O O O Si Si O O O Si Si O O Si O Si O O O O O O Si O O Si O O O O O O Si Hf O O Hf O Hf O Hf O O Hf O Hf O O O O O Hf Hf Hf O O Hf O O O Hf O Hf O Hf O O O O Hf Hf Hf Hf O Hf O O O Hf O O O O O Hf O Hf O O O O Hf O O O O Hf O O O O O Hf O O O Pa O O O Pa O O O O Pa O O Pa", "tags": "00010110100001111010110111100011010001011100000110011110100001100101011122221121112222111111222122112222111122111222211221212211111221112122221111111111111111", "positions_angstrom": [[9.705, 2.914, 5.134], [5.353, 4.503, 6.545], [2.316, 9.972, 5.658], [5.27, 4.046, 10.4], [0.91, 6.389, 7.474], [9.365, 4.46, 10.611], [5.52, 10.43, 11.765], [0.956, 6.766, 5.875], [1.68, 8.42, 10.866], [6.154, 0.969, 7.74], [7.594, 1.298, 5.572], [10.492, 2.656, 8.284], [0.578, 3.699, 7.189], [8.424, 8.446, 10.113], [4.1, 3.775, 9.236], [1.59, 7.118, 9.939], [1.97, 9.802, 10.042], [9.18, 1.547, 5.91], [5.307, 0.02, 10.135], [6.654, 5.392, 6.165], [10.252, 2.825, 16.734], [3.365, 9.085, 13.233], [1.204, 1.643, 8.662], [4.445, 8.184, 14.053], [8.161, 2.203, 13.958], [4.073, 10.35, 12.513], [4.724, 3.534, 16.803], [7.882, 5.614, 7.171], [3.874, 9.891, 6.195], [2.011, 6.292, 8.66], [0.189, 8.588, 11.539], [6.835, 6.28, 10.106], [5.508, 2.968, 6.028], [9.899, 4.448, 12.129], [10.183, 0.298, 5.561], [0.75, 9.684, 6.124], [4.953, 0.424, 5.492], [8.189, 6.992, 9.467], [9.308, 1.839, 7.509], [0.923, 7.083, 16.408], [9.993, 0.048, 9.886], [7.06, 5.117, 13.064], [0.666, 5.363, 5.052], [6.073, 1.426, 6.174], [3.725, 6.947, 6.357], [9.153, 5.271, 6.326], [5.13, 4.514, 8.166], [2.692, 4.716, 9.158], [6.616, 1.678, 13.942], [10.303, 4.247, 5.867], [4.221, 5.457, 5.9], [10.13, 3.436, 9.631], [0.912, 0.095, 9.079], [6.25, 0.467, 14.964], [6.697, 4.618, 9.802], [3.804, 10.355, 7.759], [8.929, 10.107, 12.302], [2.442, 7.147, 5.421], [4.506, 8.368, 6.12], [0.769, 9.697, 7.757], [0.193, 8.203, 5.658], [4.503, 3.618, 15.145], [6.279, 9.046, 11.95], [7.91, 7.113, 7.821], [4.909, 0.551, 8.709], [2.664, 8.187, 12.08], [7.689, 4.542, 8.392], [4.125, 2.147, 8.99], [3.37, 6.848, 7.954], [4.224, 5.147, 14.742], [9.394, 5.98, 9.936], [9.401, 9.457, 10.92], [0.88, 6.535, 22.51], [0.871, 2.533, 20.941], [0.879, 5.058, 21.126], [4.377, 1.281, 22.522], [10.25, 0.914, 18.574], [0.964, 2.549, 18.782], [2.629, 5.385, 22.942], [9.531, 4.625, 17.233], [2.819, 8.908, 19.302], [7.875, 1.094, 17.336], [6.127, 3.944, 21.416], [6.129, 0.133, 22.948], [0.876, 1.278, 22.521], [7.875, 10.312, 21.127], [6.13, 9.089, 19.192], [2.222, 2.463, 17.121], [10.216, 7.656, 15.376], [7.574, 3.853, 17.356], [0.989, 9.635, 18.715], [3.917, 2.199, 18.592], [7.878, 6.534, 22.512], [4.374, 7.782, 20.934], [0.877, 10.313, 21.12], [5.916, 5.07, 17.672], [2.626, 2.575, 22.896], [7.873, 2.534, 20.936], [0.902, 7.931, 17.746], [9.741, 0.947, 16.563], [6.13, 7.824, 22.889], [7.877, 1.283, 22.52], [4.378, 10.309, 21.133], [2.627, 3.943, 21.42], [9.644, 3.702, 19.173], [1.018, 10.312, 16.74], [2.368, 1.004, 19.137], [7.558, 8.644, 16.952], [6.127, 9.196, 21.417], [9.626, 9.199, 21.406], [4.469, 7.786, 18.818], [8.572, 4.115, 13.598], [4.684, 8.606, 16.924], [4.378, 6.529, 22.517], [2.621, 7.827, 22.887], [9.62, 2.579, 22.898], [7.873, 7.784, 20.927], [8.134, 7.087, 15.661], [6.294, 6.295, 15.986], [9.628, 5.389, 22.94], [4.377, 5.058, 21.126], [8.66, 6.43, 17.679], [9.628, 7.83, 22.877], [4.154, 6.901, 15.684], [4.374, 2.53, 20.937], [2.626, 9.195, 21.412], [7.915, 7.699, 13.793], [6.25, 1.22, 12.409], [2.26, 7.282, 15.548], [6.236, 6.574, 18.975], [7.898, 7.88, 18.837], [9.629, 0.135, 22.938], [6.128, 5.383, 22.94], [9.545, 8.998, 19.31], [0.715, 5.534, 16.793], [7.506, 2.469, 18.826], [2.623, 0.132, 22.941], [5.825, 1.314, 18.749], [7.877, 5.062, 21.124], [0.88, 7.784, 20.923], [6.124, 2.575, 22.891], [9.626, 3.946, 21.421], [5.995, 3.783, 19.303], [2.149, 9.718, 14.108], [8.881, 10.048, 15.299], [6.067, 10.304, 16.995], [8.9, 5.142, 15.274], [0.355, 1.052, 14.633], [7.823, 3.919, 10.76], [2.386, 1.07, 15.551], [2.644, 3.666, 19.324], [4.123, 0.774, 16.886], [5.824, 3.011, 14.435], [4.651, 6.445, 11.733], [6.152, 7.006, 12.636], [4.081, 6.169, 17.632], [3.308, 2.658, 14.573], [10.19, 9.508, 13.969]]}, "structure_after_r2SCAN": {"cell_angstrom": [10.5, 10.5, 28.0], "elements": "O Si O O O Si Si Si Si O O Si O O Si O O Si O O O Si O O O O O Si Si Si O O O O O Si O Si O Si O O O Si Si O O O Si Si O O Si O Si O O O O O O Si O O Si O O O O O O Si Hf O O Hf O Hf O Hf O O Hf O Hf O O O O O Hf Hf Hf O O Hf O O O Hf O Hf O Hf O O O O Hf Hf Hf Hf O Hf O O O Hf O O O O O Hf O Hf O O O O Hf O O O O Hf O O O O O Hf O O O Pa O O O Pa O O O O Pa O O Pa", "tags": "00010110100001111010110111100011010001011100000110011110100001100101011122221121112222111111222122112222111122111222211221212211111221112122221111111111111111", "positions_angstrom": [[9.705, 2.914, 5.134], [5.353, 4.503, 6.545], [2.316, 9.972, 5.658], [5.196, 4.031, 10.396], [0.91, 6.389, 7.474], [9.258, 4.404, 10.633], [5.401, 10.404, 11.768], [0.956, 6.766, 5.875], [1.529, 8.414, 10.863], [6.154, 0.969, 7.74], [7.594, 1.298, 5.572], [10.492, 2.656, 8.284], [0.578, 3.699, 7.189], [8.274, 8.457, 10.061], [4.056, 3.766, 9.221], [1.555, 7.114, 9.933], [1.874, 9.802, 10.073], [9.18, 1.547, 5.91], [5.304, 0.076, 10.14], [6.654, 5.392, 6.165], [9.753, 2.944, 16.559], [3.145, 9.222, 13.222], [1.204, 1.643, 8.662], [4.175, 8.254, 14.02], [7.777, 2.244, 14.296], [3.896, 10.401, 12.418], [4.241, 3.644, 16.664], [7.882, 5.614, 7.171], [3.874, 9.891, 6.195], [2.011, 6.292, 8.66], [0.005, 8.552, 11.449], [6.725, 6.244, 10.076], [5.508, 2.968, 6.028], [9.676, 4.361, 12.191], [10.183, 0.298, 5.561], [0.75, 9.684, 6.124], [4.953, 0.424, 5.492], [8.098, 6.967, 9.482], [9.308, 1.839, 7.509], [0.472, 7.132, 16.27], [9.9, 0.049, 9.829], [6.77, 4.991, 12.877], [0.666, 5.363, 5.052], [6.073, 1.426, 6.174], [3.725, 6.947, 6.357], [9.153, 5.271, 6.326], [5.13, 4.514, 8.166], [2.663, 4.71, 9.122], [6.247, 1.696, 14.014], [10.303, 4.247, 5.867], [4.221, 5.457, 5.9], [10.109, 3.446, 9.634], [0.855, 0.102, 9.079], [5.749, 0.506, 14.996], [6.618, 4.582, 9.755], [3.804, 10.355, 7.759], [8.784, 10.106, 12.237], [2.442, 7.147, 5.421], [4.506, 8.368, 6.12], [0.769, 9.697, 7.757], [0.193, 8.203, 5.658], [4.08, 3.728, 15.007], [6.044, 8.968, 11.903], [7.91, 7.113, 7.821], [4.909, 0.551, 8.709], [2.375, 8.257, 12.185], [7.689, 4.542, 8.392], [4.099, 2.147, 8.943], [3.37, 6.848, 7.954], [3.907, 5.271, 14.57], [9.282, 5.964, 10.027], [9.256, 9.466, 10.851], [0.302, 6.6, 22.416], [0.294, 2.598, 20.848], [0.302, 5.123, 21.032], [3.8, 1.346, 22.428], [9.669, 1.012, 18.356], [0.399, 2.616, 18.684], [2.052, 5.45, 22.848], [9.016, 4.738, 17.136], [2.24, 8.989, 19.198], [7.318, 1.212, 17.224], [5.549, 4.01, 21.322], [5.552, 0.198, 22.854], [0.298, 1.343, 22.428], [7.298, 10.377, 21.034], [5.548, 9.178, 19.103], [1.712, 2.64, 17.05], [9.772, 7.681, 15.227], [7.059, 3.978, 17.281], [0.423, 9.752, 18.56], [3.372, 2.313, 18.528], [7.3, 6.599, 22.419], [3.796, 7.847, 20.84], [0.3, 10.378, 21.026], [5.394, 5.164, 17.601], [2.049, 2.64, 22.802], [7.295, 2.6, 20.842], [0.424, 8.091, 17.534], [9.115, 1.104, 16.319], [5.552, 7.889, 22.796], [7.299, 1.348, 22.426], [3.801, 10.374, 21.039], [2.05, 4.008, 21.326], [9.061, 3.743, 19.065], [0.442, 10.476, 16.524], [1.791, 1.086, 19.002], [7.037, 8.784, 16.894], [5.55, 9.261, 21.324], [9.049, 9.264, 21.312], [3.883, 7.846, 18.742], [8.247, 4.122, 13.6], [4.138, 8.684, 16.868], [3.8, 6.594, 22.423], [2.044, 7.892, 22.793], [9.042, 2.644, 22.804], [7.296, 7.849, 20.833], [7.656, 7.252, 15.598], [5.836, 6.405, 15.982], [9.051, 5.454, 22.846], [3.799, 5.123, 21.033], [8.192, 6.548, 17.629], [9.05, 7.895, 22.783], [3.72, 6.996, 15.603], [3.796, 2.596, 20.843], [2.048, 9.26, 21.318], [7.36, 7.588, 13.72], [6.138, 1.172, 12.468], [1.804, 7.305, 15.384], [5.687, 6.667, 18.899], [7.356, 7.962, 18.756], [9.051, 0.2, 22.844], [5.55, 5.448, 22.847], [9.005, 9.086, 19.203], [0.237, 5.617, 16.744], [6.999, 2.579, 18.729], [2.045, 0.198, 22.847], [5.294, 1.392, 18.67], [7.299, 5.127, 21.031], [0.302, 7.849, 20.83], [5.547, 2.64, 22.797], [9.048, 4.012, 21.327], [5.428, 3.839, 19.198], [1.967, 9.929, 14.108], [8.521, 10.003, 15.119], [5.5, 10.396, 17.04], [8.41, 5.266, 15.215], [-0.085, 1.092, 14.388], [7.727, 3.818, 10.679], [1.895, 1.292, 15.502], [2.079, 3.745, 19.24], [3.569, 0.889, 16.828], [5.364, 3.027, 14.306], [4.274, 6.532, 11.446], [5.723, 6.899, 12.505], [3.544, 6.24, 17.531], [2.825, 2.828, 14.47], [10.013, 9.561, 13.94]]}, "run_times": ["melt and quench of 2 cells with the learned potential PET-MAD, 64 runs (158 atoms): 2,570 to 5,644 s each on 4 vCPUs (AMD EPYC, Intel Xeon).", "r²SCAN relaxation, 128 runs (158 atoms): 248 to 4,506 s each on 16 vCPUs (AMD EPYC, Intel Xeon).", "HSE06 single point, 4 runs (158 atoms): 393 to 903 s each on 16 vCPUs (AMD EPYC, Intel Xeon)."]}